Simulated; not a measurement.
{"formula": "Sn3Se2S", "space_group": "P-3m1", "property": "band gap", "method": {"name": "HSE06, without phonons or spin–orbit coupling, but for the values that name the coupling", "program": "dft", "known_error": "In our tests HSE06 closed several narrow gaps, of up to 0.3 eV, and an optical one of 0.75 eV. A zero can also be false where the real crystal has a lower symmetry."}, "notes": ["The calculation keeps the crystal's symmetry, so it could miss a gap that needs orbitals or charges to order, or atoms to pair.", "The change that spin–orbit coupling makes to the gap is from HSE06 made self-consistent with it.", "A gap that the coupling opens usually lies between inverted bands.", "The remaining notes are on the crystal's structure and ground state.", "The ground state's two gaps alone don't show whether spin–orbit coupling has inverted the bands."], "caution": "The crystal's structure or ground state is in some doubt; see the notes after the results.", "structure": {"cell": {"a": 4.182, "c": 10.251}, "sites": [["Sn", "1a", 0, 0, 0], ["Sn", "2d", "1/3", "2/3", 0.3423], ["Se", "2d", "1/3", "2/3", 0.8286], ["S", "1b", 0, 0, 0.5]], "relaxed_in": "r²SCAN+rVV10", "starting_structure": "a calculated one from the Open Quantum Materials Database"}, "values": {"band_gap_eV": 0.0, "band_gap_with_spin_orbit_eV": 0.18}, "ground_state": {"method": "r²SCAN+rVV10", "program": "dft", "energy_above_hull_meV_per_atom": 61, "band_gap_eV": 0.0, "band_gap_with_spin_orbit_eV": 0.17, "magnetic_order": "none"}, "notes_on_the_results": {"notes": ["The bands touch, cross or nearly do, so any gap is under 0.05 eV.", "The band edges aren't followed once the gap has closed, so how far the bands overlap or have crossed is unknown.", "The remaining notes are on the crystal's structure and ground state.", "The ground state's bands, in r²SCAN+rVV10, touch or overlap only slightly, and that functional can close a real gap."]}, "run_times": {"this_property": ["HSE06 single point with band energies, 4 runs (6 atoms, 144 k-points): from 26 s (bands at 3 k-points) to 32 s (bands at 18 k-points) on 16 vCPUs (AMD EPYC), summing to 1.9 min.", "HSE06+SOC single point with band energies, 5 runs (6 atoms, 144 k-points): from 3.2 min to 4.1 min (both of those: bands at 19 k-points) on 16 vCPUs (AMD EPYC), summing to 18 min.", "Together these used 5.4 vCPU-hours."]}}